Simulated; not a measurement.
{"formula": "Na2AlSi3O8(OH)", "space_group": "P-1", "property": "electric field gradients and quadrupole couplings", "method": {"name": "r²SCAN", "program": "dft", "known_error": "In our tests on 74 crystals, 83 quadrupole couplings of various elements lay typically 10% from the measured ones, and within 25% four times in five, though small ones can be far off."}, "notes": ["The gradients are for atoms at rest. Vzz is the tensor's principal value of largest size. A coupling is the size of eQVzz/h, for the isotope's tabulated quadrupole moment Q (Stone, IAEA, INDC(NDS)-0833, 2021). A site's number counts its element's sites in the structure's order.", "Our tests had no ²H. Where water or a CH₃, NH₃ or NH₄ group turns, a measured coupling is an average, and can be far smaller.", "The remaining notes are on the crystal's structure and ground state.", "The gap in r²SCAN is typically 20 to 30% too narrow, by our tests."], "caution": "Some of these results are doubtful; see the notes after them.", "values": {"sites": {"Na1": {"Vzz_1e21_V_per_m2": 1.15, "asymmetry": 0.91, "isotope": "23Na", "quadrupole_coupling_size_MHz": 2.88, "highest_NQR_line_MHz": 1.63}, "Na2": {"Vzz_1e21_V_per_m2": 1.22, "asymmetry": 0.48, "isotope": "23Na", "quadrupole_coupling_size_MHz": 3.07, "highest_NQR_line_MHz": 1.59}, "Al": {"Vzz_1e21_V_per_m2": -0.81, "asymmetry": 0.8, "Vzz_axis": "at 40° to its shortest bond (to O)", "isotope": "27Al", "quadrupole_coupling_size_MHz": 2.88, "highest_NQR_line_MHz": 0.787}, "H": {"Vzz_1e21_V_per_m2": 1.67, "asymmetry": 0.09, "isotope": "2H", "quadrupole_coupling_size_MHz": 0.115, "highest_NQR_line_MHz": 0.089}, "Si1": {"Vzz_1e21_V_per_m2": -3.57, "asymmetry": 0.62}, "Si2": {"Vzz_1e21_V_per_m2": -1.42, "asymmetry": 0.47}, "Si3": {"Vzz_1e21_V_per_m2": 2.29, "asymmetry": 0.53}, "O1": {"Vzz_1e21_V_per_m2": 4.4, "asymmetry": 0.48, "isotope": "17O", "quadrupole_coupling_size_MHz": 2.72, "highest_NQR_line_MHz": 0.784}, "O2": {"Vzz_1e21_V_per_m2": 8.23, "asymmetry": 0.37, "isotope": "17O", "quadrupole_coupling_size_MHz": 5.09, "highest_NQR_line_MHz": 1.49}, "O3": {"Vzz_1e21_V_per_m2": 8.54, "asymmetry": 0.72, "isotope": "17O", "quadrupole_coupling_size_MHz": 5.29, "highest_NQR_line_MHz": 1.47}, "O4": {"Vzz_1e21_V_per_m2": 5.74, "asymmetry": 0.39, "isotope": "17O", "quadrupole_coupling_size_MHz": 3.55, "highest_NQR_line_MHz": 1.04}, "O5": {"Vzz_1e21_V_per_m2": 8.71, "asymmetry": 0.12, "isotope": "17O", "quadrupole_coupling_size_MHz": 5.39, "highest_NQR_line_MHz": 1.61}, "O6": {"Vzz_1e21_V_per_m2": 6.12, "asymmetry": 0.27, "isotope": "17O", "quadrupole_coupling_size_MHz": 3.79, "highest_NQR_line_MHz": 1.12}, "O7": {"Vzz_1e21_V_per_m2": 6.16, "asymmetry": 0.13, "isotope": "17O", "quadrupole_coupling_size_MHz": 3.81, "highest_NQR_line_MHz": 1.14}, "O8": {"Vzz_1e21_V_per_m2": 6.35, "asymmetry": 0.39, "isotope": "17O", "quadrupole_coupling_size_MHz": 3.93, "highest_NQR_line_MHz": 1.15}, "O9": {"Vzz_1e21_V_per_m2": 7.49, "asymmetry": 0.52, "isotope": "17O", "quadrupole_coupling_size_MHz": 4.64, "highest_NQR_line_MHz": 1.33}}}, "structure": {"cell": {"a": 7.184, "b": 7.265, "c": 8.646, "alpha": 80.21, "beta": 79.17, "gamma": 64.34}, "sites": [["Na", "2i", 0.1151, 0.215, 0.0545], ["Na", "2i", 0.2615, 0.4132, 0.4429], ["Al", "2i", 0.4545, 0.8038, 0.8528], ["H", "2i", 0.0866, 0.4337, 0.7498], ["Si", "2i", 0.0823, 0.0941, 0.6939], ["Si", "2i", 0.3068, 0.9453, 0.3636], ["Si", "2i", 0.3934, 0.4021, 0.813], ["O", "2i", 0.0266, 0.331, 0.6472], ["O", "2i", 0.126, 0.9558, 0.269], ["O", "2i", 0.1397, 0.4997, 0.8195], ["O", "2i", 0.2018, 0.9977, 0.8502], ["O", "2i", 0.2309, 0.9543, 0.5504], ["O", "2i", 0.3649, 0.1334, 0.2869], ["O", "2i", 0.4567, 0.2371, 0.9653], ["O", "2i", 0.4771, 0.5764, 0.7958], ["O", "2i", 0.4942, 0.278, 0.6524]], "relaxed_in": "r²SCAN", "starting_structure": "a measured one from the Crystallography Open Database"}, "ground_state": {"method": "r²SCAN", "program": "dft", "energy_above_hull_meV_per_atom": 0, "magnetic_order": "none"}, "notes_on_the_results": {"notes": ["By Löwdin's projections, Al's p orbital along the axis of Vzz holds 0.39 electrons, and the two across it 0.39 each on average. These counts move charge from anions to cations, so they compare only between sites with like neighbours, and to about 0.03 electron. In our tests an imbalance of under 0.2 electron followed the gradient poorly.", "Where the asymmetry is near 1, Vzz's sign and axis say little."]}, "run_times": {"this_property": ["r²SCAN single point with electric field gradients (32 atoms, 120 k-points): 17 s on 16 vCPUs (AMD EPYC).", "r²SCAN single point (32 atoms, 120 k-points): 24 s on 16 vCPUs (AMD EPYC).", "Together these used 11 vCPU-minutes."]}}